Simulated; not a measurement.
{"step": "Cu(CH3N(CH3)CH2C(CH3)O)(dmap)* → Cu(dmap)* + CH3N(CH3)CH2C(CH3)O*", "abbreviations": {"dmap": "1-dimethylamino-2-propoxide, C5H12NO"}, "face": "θ-CuAl₂(001)", "about": "Part of a network of reactions for the thermal atomic layer deposition of CuAl2 on itself. The slab was cut from the crystal at rev-vdW-DF2's lattice (a = 6.044, c = 4.870 Å), and is 7.1 Å thick, with its lowest 55% of atoms held and Al outermost. In rev-vdW-DF2 it had the lowest surface energy of 29 endings of 9 low-index faces that aren't polar, each in its smallest cell, at chemical potentials midway between those of the film's equilibria with its two neighbouring solids. In rev-vdW-DF2's tests of this slab with Cl, CO and an adatom, a finer k-mesh than the energies' moved an energy of adsorption by up to 0.07 eV (5.8%), a wider cell (where the site was the same) by 0.02 eV (1.8%), and more held layers by 0.10 eV (8.0%), where the percentages are of those energies' mean size. The film is taken to be this form of the crystal, though it may grow in another, or be amorphous.", "method": "Plane-wave PAW DFT in our DFT code. rev-vdW-DF2 made the structures and vibrations, from starts that learned potentials proposed, and r²SCAN+rVV10, optB88-vdW and RPBE are single points on those structures. optB88-vdW is close kin to rev-vdW-DF2, so their agreement shows little, and RPBE has no dispersion, so it binds large fragments too weakly. A star marks what is adsorbed. Each fragment is alone in its cell on a clean face, where a film that grows is crowded and rough. Energies are electronic, with no zero-point energy unless they say so. The slab is Al80Cu30, with its lowest 60 atoms held, in a cell of 1.83 nm² by 25 Å, with a dipole correction. Its k-mesh is 2×2 shifted for structures and 3×3 for energies, which are extrapolated from a Gaussian smearing of 0.2 eV. Each energy had a search for lower electronic states. rev-vdW-DF2's also tested for a magnet, and the other methods have spin only where it found one. Wavenumbers are with the slab held still, so by the reduced mass the stretch of a bond to one of its atoms is too low, by up to about half where that atom is much the lighter. Reactants and products are each at their lowest found, and apart, from runs that aren't among those timed here. Atoms count as bonded within 1.22 times the sum of their covalent radii plus 0.1 Å, and hollows of different stacking aren't told apart.", "search": "The learned potential PET-MAD began 32 scans, and refined the lowest, which it also tried at 24 other places. Another learned potential climbed from 32 copies of the lowest tops. A second search began from a low pose of Cu(CH3N(CH3)CH2C(CH3)O)(dmap)* that DFT had relaxed. DFT tried 3 of the lowest paths, and a lower one may exist. Moves between sites and conformers are taken to be faster than the step. One calculator jumped between all these structures, which is the likely cause of any warning on its trajectory's energy.", "known_errors": ["Against 15 barriers of small molecules on Ru, Rh, Ir and NiAl, derived from measurements (three are those of functionals that match molecular beams, one of them RPBE), the mean absolute error was 0.41 eV (46% of the mean size) in rev-vdW-DF2, 0.50 (55%) in r²SCAN+rVV10, 0.35 (39%) in optB88-vdW and 0.16 (18%) in RPBE. On average rev-vdW-DF2 put the 7 from the gas 0.56 eV (77%) too low, the 5 splittings on the surface 0.29 eV (31%) too low and the 3 recombinations 0.28 eV (22%) too high. In rev-vdW-DF2, 29 differences between them of over 0.2 eV (0.87 on average) were 58% off, and 86% had the right sign. So rev-vdW-DF2 missed our pass mark (0.2 eV and 25%, with differences under 50% off and 85% right in sign). RPBE met it. Trends between faces are barely tested. No measured case had a halogen, a precursor or a large ligand, or was on Mo or a silicide.", "In all 26 whole reactions that were checked against tabulated enthalpies (of metal halides, carbonyls and RuO₄), all four methods put the way from the gaseous precursor to the film too far uphill, by a mean 1.6 to 1.9 eV a molecule (47% to 57% of the mean size). Their spread doesn't show this error, and how it's shared among the steps is unknown.", "A random 162 steps were searched again on PET-MAD alone, about three times as hard and from another seed. In rev-vdW-DF2 its top was over 0.1 eV lower (about 14% of a typical barrier) in 24, and that much higher in 11. Only 10 of the lower ones were converged saddles that lead to the products, and those were at most 0.5 eV lower.", "As a test of the program alone, VASP made r²SCAN+rVV10 single points on the same structures for 1099 steps of smaller fragments without spin. Its barriers differed from our DFT code's by a mean 0.004 eV (0.6% of their mean size), and by at most 0.03."], "outcome": "The top is a saddle that was converged on DFT's forces, with a negative curvature along its mode. DFT relaxations from its two sides gave the structures before and after it. Those could stop at 0.05 eV/Å, so either may be a shelf and no true minimum.", "top_above_the_reactants_eV": {"rev-vdW-DF2": 0.46, "r²SCAN+rVV10": 0.29, "optB88-vdW": 0.51, "RPBE": 0.62, "range": "0.33 eV, 70% of their mean size (0.22 eV without RPBE)"}, "reaction_energy_eV": {"rev-vdW-DF2": -0.92, "r²SCAN+rVV10": -1.16, "optB88-vdW": -0.86, "RPBE": -1.01, "range": "0.30 eV, 30% of their mean size (0.30 eV without RPBE)", "signs": "agree"}, "rates": {"about": "By transition-state theory, at kT/h over the highest in free energy of the top and the two sides, with no tunnelling, diffusion or count of equivalent paths. Where two fragments meet, a constant is per site, and is to be multiplied by both coverages. The adsorbate's atoms vibrate harmonically on a rigid slab, with imaginary modes and those under 50 cm⁻¹ raised to that, which understates the entropy of what is loosely bound.", "°C": [200, 300, 400], "forward": {"rev-vdW-DF2_zero_point_change_to_the_top_eV": -0.01, "rev-vdW-DF2_prefactor_over_the_top_at_300_°C_per_s": "3.0e+12", "log10_rate_constant_per_s": {"rev-vdW-DF2": [7.6, 8.5, 9.1], "r²SCAN+rVV10": [9.5, 10.0, 10.4], "optB88-vdW": [7.1, 8.1, 8.7], "RPBE": [5.9, 7.1, 7.9], "range": [3.6, 2.9, 2.5], "range_without_RPBE": [2.4, 1.9, 1.7]}}, "backward": {"rev-vdW-DF2_zero_point_change_to_the_top_eV": -0.03, "rev-vdW-DF2_prefactor_over_the_top_at_300_°C_per_s": "2.7e+12", "log10_rate_constant_per_s": {"rev-vdW-DF2": [-1.9, 0.6, 2.4], "r²SCAN+rVV10": [-2.6, 0.0, 1.9], "optB88-vdW": [-1.8, 0.7, 2.5], "RPBE": [-4.6, -1.6, 0.5], "range": [2.8, 2.3, 2.0], "range_without_RPBE": [0.8, 0.7, 0.6]}}}, "in_rev-vdW-DF2": {"apart": {"Cu(CH3N(CH3)CH2C(CH3)O)(dmap)*": "Cu to 4 Al and 1 Cu; O to 1 Al; N to 1 Al; C to 1 Al; O to 2 Al", "Cu(dmap)*": "Cu to 4 Al and 1 Cu; O to 2 Al", "CH3N(CH3)CH2C(CH3)O*": "C to 1 Al; O to 2 Al; N to 1 Al"}, "along_the_path": {"before": {"eV_against_the_top_on_the_structures_mesh": -0.29, "parting_Cu1–C25_Å": 2.1, "bonded": "Cu to 3 Al and 1 Cu; O to 2 Al (×2); N to 1 Al"}, "top": {"eV_against_the_top_on_the_structures_mesh": 0.0, "parting_Cu1–C25_Å": 2.85, "bonded": "Cu to 4 Al and 1 Cu; O to 2 Al (×2); C to 1 Al; N to 1 Al"}, "after": {"eV_against_the_top_on_the_structures_mesh": -0.5, "parting_Cu1–C25_Å": 3.65, "bonded": "Cu to 4 Al and 1 Cu; O to 2 Al (×2); C to 1 Al; N to 1 Al"}}, "at_the_top": {"bonds_to_the_slab_Å": {"Cu1–Cu(s)": [2.39], "Cu1–Al(s)": [2.53, 2.6, 2.69, 2.71], "O8–Al(s)": [1.87, 1.94], "C25–Al(s)": [2.2], "O26–Al(s)": [1.88, 1.9], "N30–Al(s)": [2.15]}, "own_bonds_Å": {"C2–C6": 1.52, "C6–O8": 1.45, "C6–C9": 1.53, "Cu1–N12": 2.12, "C9–N12": 1.49, "N12–C13": 1.48, "N12–C17": 1.49, "C21–C25": 1.52, "C25–O26": 1.49, "C25–C27": 1.52, "C27–N30": 1.51, "N30–C31": 1.48, "N30–C35": 1.48}, "bader_charge_e": -2.89, "bader_charges_e": {"Cu1": -0.3, "C2": 0.01, "C6": 0.48, "O8": -1.47, "C9": 0.28, "N12": -0.93, "C13": 0.31, "C17": 0.28, "C21": 0.01, "C25": -0.03, "O26": -1.43, "C27": 0.27, "N30": -1.09, "C31": 0.28, "C35": 0.28}, "work_function_eV": {"clean": 4.06, "with_it": 2.71}, "d_band_centre_of_the_bonded_atoms_when_clean_eV": -3.83, "largest_move_of_a_slab_atom_Å": 0.59, "wavenumbers_cm-1": "42i 66 70 80 86 105 110 123 143 151 159 173 178 190 200 207 209 216 220 244 254 276 278 296 309 323 327 361 378 412 420 444 458 460 470 507 515 538 625 722 812 824 834 892 899 906 915 941 976 1002 1003 1009 1041 1067 1070 1076 1086 1107 1119 1149 1151 1163 1171 1211 1220 1267 1270 1277 1313 1319 1351 1353 1365 1381 1387 1401 1404 1411 1417 1423 1423 1428 1430 1431 1434 1435 1439 1442 1450 1453 1461 2869 2882 2883 2893 2894 2902 2911 2921 2928 2940 2946 2962 2983 2984 2989 2993 2997 3014 3015 3017 3026 3043 3086", "structure_Å": "Cu1 0.00 0.00 1.38; C2 -3.79 -2.56 3.18; H3 -4.77 -2.24 2.81; H4 -3.61 -3.59 2.83; H5 -3.81 -2.57 4.28; C6 -2.70 -1.62 2.68; H7 -2.88 -0.61 3.08; O8 -2.80 -1.51 1.23; C9 -1.31 -2.12 3.11; H10 -1.40 -2.60 4.11; H11 -0.98 -2.90 2.40; N12 -0.24 -1.09 3.19; C13 -0.48 -0.22 4.36; H14 0.27 0.58 4.39; H15 -0.41 -0.81 5.30; H16 -1.47 0.24 4.31; C17 1.04 -1.79 3.45; H18 1.85 -1.05 3.53; H19 0.98 -2.37 4.40; H20 1.27 -2.47 2.62; C21 0.15 3.47 3.03; H22 0.49 2.88 3.90; H23 1.05 3.76 2.47; H24 -0.31 4.40 3.42; C25 -0.78 2.62 2.19; O26 -1.21 3.36 0.96; C27 -2.09 2.25 2.87; H28 -1.97 2.25 3.97; H29 -2.44 1.26 2.55; N30 -3.22 3.17 2.51; C31 -3.05 4.52 3.12; H32 -3.96 5.11 2.91; H33 -2.20 5.03 2.66; H34 -2.90 4.43 4.21; C35 -4.47 2.58 3.03; H36 -4.41 2.46 4.13; H37 -4.64 1.60 2.56; H38 -5.32 3.24 2.79; Cu(s) -0.08 0.08 -1.01; Al(s) 2.27 0.06 0.13; Al(s) 0.23 -2.26 -0.10; Al(s) 0.10 2.24 0.21; Al(s) -2.32 -0.07 0.01; Al(s) -3.22 -2.81 -0.04; Al(s) -3.02 3.35 0.38"}}, "notes": ["Whatever has over nine atoms other than H is in a wider cell than the rest. Each energy is taken against its own cell's clean slab."], "doubts": ["Some of these results are doubtful; see the notes after them."], "notes_on_the_results": {"doubts": ["Cu(CH3N(CH3)CH2C(CH3)O)(dmap)* is 0.19 eV higher in rev-vdW-DF2 in the lowest pose found with no bond past the usual limit."]}, "run_times": ["a search for a fragment's poses with the learned potential PET-MAD (148 atoms): 1,546 s on 16 vCPUs (Intel Xeon).", "a search for a step's saddles with the learned potential PET-MAD, 2 runs (148 atoms): 1,198 to 2,732 s each on 16 vCPUs (AMD EPYC).", "rev-vdW-DF2 search for a saddle and its ends in our DFT code, with the learned potential PET-MAD choosing the steps, 2 runs (148 atoms): 797 to 1,013 s each on 16 vCPUs (AMD EPYC).", "rev-vdW-DF2 relaxation of a slab in our DFT code (110 atoms): 31 s on 16 vCPUs (AMD EPYC).", "rev-vdW-DF2 single point on a slab in our DFT code, with a search for lower electronic states, 3 runs (110 to 148 atoms): 31 to 356 s each on 16 vCPUs (AMD EPYC, Intel Xeon).", "r²SCAN+rVV10 single point on a slab in our DFT code, with a search for lower electronic states, 2 runs (110 to 148 atoms): 165 to 305 s each on 16 vCPUs (AMD EPYC, Intel Xeon).", "optB88-vdW single point on a slab in our DFT code, with a search for lower electronic states, 2 runs (110 to 148 atoms): 66 to 188 s each on 16 vCPUs (AMD EPYC, Intel Xeon).", "RPBE single point on a slab in our DFT code, with a search for lower electronic states, 2 runs (110 to 148 atoms): 41 to 99 s each on 16 vCPUs (AMD EPYC, Intel Xeon).", "searches for saddles and their ends with a learned potential, and not DFT (148 atoms): 15 s on one shared H100.", "rev-vdW-DF2 force constants of an adsorbate by finite differences in our DFT code, 7 runs (148 atoms): 851 to 2,515 s each on 16 vCPUs (AMD EPYC, Intel Xeon)."]}